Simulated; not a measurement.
{"formula": "K2PbSnTe4", "space_group": "I-42m", "property": "electric field gradients and quadrupole couplings", "method": {"name": "r²SCAN+rVV10", "program": "dft", "known_error": "In our tests on 74 crystals, 83 quadrupole couplings of various elements lay typically 10% from the measured ones, and within 25% four times in five, though small ones can be far off."}, "notes": ["The gradients are for atoms at rest. Vzz is the tensor's principal value of largest size. A coupling is the size of eQVzz/h, for the isotope's tabulated quadrupole moment Q (Stone, IAEA, INDC(NDS)-0833, 2021).", "Spin–orbit coupling is left out, which can move the gradients at and beside Pb, Sn and Te. In our tests it moved some heavy elements' by next to nothing, and Bi's in Bi₂Se₃ by over half.", "We haven't compared a gradient at Pb with measurement, so the known error doesn't cover it.", "The remaining notes are on the crystal's structure and ground state.", "Without spin–orbit coupling, the gap in r²SCAN+rVV10 of a compound of Pb, Bi or Po can be far wider than the real one, as it is in PbTe and Bi₂Te₃.", "With spin–orbit coupling a gap in r²SCAN+rVV10 is usually too narrow, so it needn't be nearer the real one than the gap without."], "values": {"sites": {"K": {"Vzz_1e21_V_per_m2": -1.16, "asymmetry": 0.62, "Vzz_axis": "at right angles to c", "isotope": "39K", "quadrupole_coupling_size_MHz": 1.69, "highest_NQR_line_MHz": 0.9}, "Pb": {"Vzz_1e21_V_per_m2": -11.0, "asymmetry": 0.0}, "Sn": {"Vzz_1e21_V_per_m2": -1.38, "asymmetry": 0.0}, "Te": {"Vzz_1e21_V_per_m2": 44.7, "asymmetry": 0.67}}}, "structure": {"cell": {"a": 8.52, "c": 7.802}, "sites": [["K", "4c", 0, 0.5, 0], ["Pb", "2a", 0, 0, 0], ["Sn", "2b", 0, 0, 0.5], ["Te", "8i", 0.1859, 0.1859, 0.2873]], "relaxed_in": "r²SCAN+rVV10", "starting_structure": "a calculated one from the Alexandria database"}, "ground_state": {"method": "r²SCAN+rVV10", "program": "dft", "energy_above_hull_meV_per_atom": 12, "magnetic_order": "none"}, "run_times": {"this_property": ["r²SCAN+rVV10 single point with electric field gradients (8 atoms, 144 k-points): 23 s on 4 vCPUs (Intel Xeon)."]}}